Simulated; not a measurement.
{"film": "amorphous In–Si–Zn oxide (In:Si:Zn = 3:1:2)", "defect": "one added H", "series": "Added H atoms in amorphous In–Si–Zn oxide (In:Si:Zn = 3:1:2), from site to site", "method": "Plane-wave PAW DFT in our DFT code, at the one k-point (¼, ¼, ¼) and at the film's own fixed lattice. r²SCAN found the structures, with the middle of a smooth cutoff at 330 eV in the searches and then at 540 eV. HSE06, DD-PBE0 and HISS are single points at those structures, at 510 eV. DD-PBE0 has 1/ε∞ = 0.282 of exact exchange, by the film's calculated ε∞, and HISS is a double range-separated hybrid. An even number of electrons was relaxed without spin, and then tested for a lower magnetic state in r²SCAN, but in the hybrids only at saddles with a narrow gap. \"HSE06, relaxed\" is no single point, but has each structure converged again in HSE06. At each charge DFT relaxed starting structures about the site, and for a full shell that stayed there a learned potential proposed more. The lowest form at the site was taken, which needn't be the lowest in the cell. Where hops were searched, it then settled, step by step, into any lower minimum that it reaches with its electrons kept, either over less than 0.2 eV or, if that minimum is no hop away, by a way no higher than its lowest hop. Values are for the settled form unless they say otherwise. H was searched throughout one sphere, of radius 3.5 Å about an O, so its forms lie at different places. At +1 it's a hydroxyl. At −1 it was searched as H⁻ on metal, and separately as a hydroxyl beside two electrons that metals trap within 4.2 Å of the H, and a level takes the lower of those in each method unless it says otherwise. That second search mostly began by drawing two metals together as the O between them made way, or by making room for a lone pair on any Sn, Sb or Ge. It had no learned potential, hops or settling, so how fast its form arises is unknown, and charge 0 wasn't started from it. A formation energy has the Fermi level at the conduction edge, counts O from ½O₂ and H from ½H₂ at rest, and has Kumagai and Oba's correction for a charge's images. A level (q/q′) is the Fermi level at which those charges tie. Levels are counted from the same method's conduction edge in the perfect cell, with its atoms at rest, so a negative one is in the gap and a positive one in the band. That edge is at Γ, from a 2×2×2 mesh. Electrons that spread over more than a quarter of the atoms are the band's, and give no value. Atoms' shares and charges, lengths and harmonic wavenumbers are r²SCAN's. A free energy adds the ideal gas and three modes for each atom that comes or goes, and no other change in the film's vibrations or edges. To see whether the glass itself had relaxed, each full shell's form was undone, with any missing O put back in the best of up to 25 holes. A form one hop away wasn't, and may include such a gain. It's the end of one of the lowest few hops, and others may end lower. A metal counts as bonded to O and to H within 2.65 and 2.45 Å for In, 2.15 and 1.95 Å for Si and 2.5 and 2.25 Å for Zn. A bond to O is broken or made if it passes that by 0.15 Å on both sides. Coordinates are in Å from the O, the vacant site, the H or the middle of two H.", "film's_making": "The film is modelled by 6 cubic and periodic cells of 145 atoms, with no surface and no hydrogen of their own. They're fully oxidised (In at +3, Si at +4, Zn at +2), so no cation dopes them, and they have no carriers. A learned potential cooled each from a melt, at 30 K/ps from 1,900 to 700 K, at no pressure. Its cations began mixed at random, and cells so small can't show whether they would separate. r²SCAN relaxed the cells to zero pressure, though a cube keeps a shear stress, mostly of 1 to 2 GPa, and aged them: it put a vacancy (neutral, and +2) or a proton at each O, or a hydride beside each metal atom, relaxed, undid that and relaxed again, and kept forms that were over 0.04 eV lower with no O–O or metal–metal bond. A wider search can still find lower ones. A sputtered or ALD film isn't made so, and its structure may differ.", "known_errors": "A random sample of defects was repeated, across some tens of amorphous oxides of In or Sn with various other cations. At the same structures, 34 r²SCAN levels differed in VASP by 0.03 eV, and 70 formation energies by 0.05 (root mean squares; 2 and 4% of the gap). From each method's conduction edge, 136 levels lay on average 0.53 eV higher in r²SCAN than in the RPA with G₀W₀'s edge, and 0.38 higher in HSE06 (20 and 14% of G₀W₀'s gap). DD-PBE0's and HISS's differed from the RPA's by 2 and 4% of it (root mean squares), though their gaps are 19 and 23% wider. None of those was a one-electron level, or that of a hydroxyl's own search. At 16 sites in ten oxides with other cations than In, Ga and Zn, about 50% more starts were added to r²SCAN's search for a hydroxyl at −1. Fourteen kept their energy within 0.05 eV. One came out 0.09 eV higher, and one 0.74 lower, which lowers its level by about a third of r²SCAN's gap. The following tests are of the same methods in amorphous In–Ga–Zn oxides. At 34 sites r²SCAN's search was repeated with twice the effort and another seed. Of their 60 forms, 49 kept their energy within 0.05 eV. Seven came out lower, by up to 0.4 eV (about 30% of r²SCAN's gap), and four higher, by up to 0.75. Forms in five compositions were relaxed again in cells eight times as large, in r²SCAN at the lower cutoff and with no new search. Some bare vacancies then gave their electrons to the band, and fell by 0.4 to 1.5 eV (30% of r²SCAN's gap or more), so the small cell can hold forms that a film wouldn't. They were all three neutral ones whose filled level lay within 0.3 eV of the conduction edge, three of 13 from there to 0.7, and seven of nine at +1 within 0.6, but none of 13 deeper forms. With electrons kept at the defect, 39 levels moved by 0.05 eV (root mean square; 4% of that gap), and 81 formation energies by 0.06, but 20 others, in which more than five atoms move over 0.5 Å, by 0.18 (15%). Those tests were made before the hydroxyl was searched at −1. With about twice the starts its energy stayed within 0.05 eV at 17 of 24 sites, fell at six, by up to 0.3 eV (about 25% of r²SCAN's gap), and rose at one, by 0.4. A site then also starts from the whole cell's other minima, which lowered about one in eight, by a median of 0.3 eV and up to 1.2. Others may be missed by as much. In cells eight times as large, 20 forms with two electrons trapped beside one H were relaxed again too. Five of the nine whose filled level lay over r²SCAN's conduction edge or within 0.3 eV of it gave them to the band, but none of 11 deeper ones. With their electrons kept, their levels moved by 0.05 eV (root mean square; 3% of r²SCAN's gap). With the hydroxyl, 13 r²SCAN levels differed in VASP by 0.02 eV (2% of the gap), and 11 lay on average 0.57 eV over the RPA's, HSE06's 0.36 over, DD-PBE0's 0.04 under and HISS's 0.06 over (19, 12, 1 and 2% of G₀W₀'s gap). The correction for images puts its whole charge at the H, which by a model of two point charges lowers its level by about 0.02 eV.", "lab_check": "Nothing that this method gives for defects in this film has been checked against measurements. Against six measured amorphous oxides with Sn or Mg, HSE06's gaps were on average 31% too narrow, and HISS's and DD-PBE0's 12 and 15% off (root mean squares). What follows is of the same method in oxides of In, Ga and Zn alone. We found no measured thermodynamic level or formation energy of this defect in an amorphous film, so those and their trends with composition are unchecked. r²SCAN and HSE06 make H a shallow donor in crystalline ZnO, In₂O₃ and β-Ga₂O₃, as H or muonium is observed to be, while DD-PBE0 and HISS put its (+1/−1) level 0.3 eV under β-Ga₂O₃'s conduction edge. In dense amorphous InGaZnO₄ each method makes the lowest H⁺ stabler than the lowest H⁻ up to the conduction edge, in all eight cells, and in HSE06 no neutral atom was stable at any of 58 sites, as measured carriers and muons imply. A hydroxyl beside two trapped electrons, which was searched after that check, is stabler than the cell's lowest H⁺ at the edge in one of them in DD-PBE0 and HISS, and in none in r²SCAN or HSE06. With no bar set, H⁻'s filled level there (at the 50 or so sites where it stood out from the valence band) was on average 27% shallower in HSE06 than a measured state that grows with H but may be OH's, and 3 to 6% deeper in HISS and DD-PBE0. Five of hydrogen's harmonic wavenumbers in crystalline ZnO and In₂O₃ were 5.3% from measured ones in r²SCAN (root mean square, with the stretches' anharmonicity taken out), which just misses our bar of 5%. HSE06's gap of amorphous InGaZnO₄ is 21% under measured ones, and DD-PBE0's and HISS's are 8 to 9% over.", "cell": {"atoms": "In30 Si10 Zn20 O85", "side_Å": 12.24, "film's_density_g/cm³": 5.81}, "site": "cell 3, site 62, an O that was chosen at random, apart from its cell's others", "cell's_gap_eV": {"r²SCAN": 1.43, "HSE06": 2.52, "DD-PBE0": 3.53, "HISS": 3.43, "HSE06, relaxed": 2.62}, "calculated_static_permittivity_in_the_correction": 13.3, "charges": [{"charge": "+1", "starting_structures": "58, of which 11 went to another place or bonding", "hydrogen_is": "a hydroxyl", "hydrogen": [{"nearest_O_Å": 0.968, "next_O_Å": 2.58, "between_those_O_Å": 2.75, "nearest_O's_metals": "In at 2.12 Å (5 O), In at 2.22 Å (6 O), In at 2.54 Å (6 O)", "Bader_charge_e": 0.58}], "from_the_chosen_site_Å": 2.75, "film's_change": {"furthest_move": "O by 0.75 Å", "move_over_0.5_Å": "2 O", "bonds_broken": "2 In–O", "bonds_made": "1 In–O and 1 Zn–O"}, "atoms_within_3.5_Å_xyz": "H 0.00 0.00 0.00; O -0.96 0.12 0.05; O 0.31 2.46 0.72; In -1.94 -1.76 0.02; In -1.49 1.67 1.53; O 2.26 -1.50 0.34; In 0.35 2.51 -1.31; O 2.00 1.10 -1.82; O 1.10 -1.98 -1.89; O -0.62 1.11 -2.69; Zn 3.05 0.15 -0.45; O -1.51 -1.75 2.18; O 0.01 0.95 3.06; In -2.53 0.97 -1.76; In 1.14 -0.28 -3.21; O -2.70 -1.09 -1.83; In 0.30 -1.27 3.22; Si 2.11 -2.65 -0.81", "H's_wavenumbers_cm⁻¹": [3716, 832, 593], "formation_energy_eV": {"r²SCAN": -0.36, "HSE06": -0.16, "DD-PBE0": 0.26, "HISS": 0.21, "HSE06, relaxed": -0.11}, "of_which_the_images'_correction_in_r²SCAN_eV": 0.1, "a_lower_form_one_hop_away": {"hop": "the proton moves to another O", "barrier_in_r²SCAN_eV": 0.73, "formation_energy_eV": {"r²SCAN": -0.47, "HSE06": -0.29, "DD-PBE0": 0.13, "HISS": 0.07, "HSE06, relaxed": -0.21}}, "to_add_for_a_free_energy_eV": {"for its H, against 0.05 bar of H₂": {"100 °C": 0.43}}}, {"charge": "0", "searched_without": "any start from the hydroxyl beside trapped electrons, which with one electron may be a form too, and the lowest", "starting_structures": "2, of which 1 trapped their charge elsewhere in the film and 1 gave electrons to the conduction band", "no_form": "r²SCAN found none here, and the hybrids weren't tried."}, {"charge": "−1", "searched_as": "H⁻ on metal", "starting_structures": "45, of which 8 went to another place or bonding and 3 gave electrons to the conduction band", "hydrogen_is": "H on metal", "hydrogen": [{"nearest_O_Å": 2.623, "its_metals": "In at 1.86 Å (4 O), In at 2.19 Å (4 O)", "Bader_charge_e": -0.42}], "from_the_chosen_site_Å": 3.03, "film's_change": {"furthest_move": "O by 2.21 Å", "move_over_0.5_Å": "14 O, 4 Zn, 1 Si and 4 In", "bonds_broken": "7 In–O and 7 Zn–O", "bonds_made": "6 In–O and 3 Zn–O"}, "atoms_within_3.5_Å_xyz": "H 0.00 0.00 0.00; In 0.92 -0.99 1.28; In -0.44 1.03 -1.89; O 1.14 -2.30 -0.53; O 0.27 2.60 -0.65; O -2.71 -0.60 0.45; O 0.60 0.48 2.83; O 2.55 1.23 -0.82; O -2.38 1.38 -1.28; Zn 1.79 -1.29 -2.11; O -1.72 -1.92 -1.65; Si -2.95 0.97 0.18; O -2.17 1.93 1.24; O 0.26 -0.47 -3.13; Zn -1.18 1.12 2.78; Si 1.88 2.65 -0.33; Si -2.67 -2.04 -0.32; O 3.05 -1.21 1.04", "H's_wavenumbers_cm⁻¹": [1274, 723, 617], "formation_energy_eV": {"r²SCAN": 0.27, "HSE06": 0.04, "DD-PBE0": -0.43, "HISS": -0.59, "HSE06, relaxed": -0.02}, "of_which_the_images'_correction_in_r²SCAN_eV": 0.08}, {"charge": "−1", "searched_as": "a hydroxyl beside two trapped electrons", "starting_structures": "94, of which 43 gave electrons to the conduction band, 8 went to another place or bonding and 7 trapped their charge elsewhere in the film", "hydrogen_is": "a hydroxyl", "hydrogen": [{"nearest_O_Å": 0.97, "next_O_Å": 1.96, "between_those_O_Å": 2.9, "nearest_O's_metals": "In at 2.15 Å (4 O), In at 2.26 Å (5 O)", "Bader_charge_e": 0.58}], "trapped_electrons": {"of_the_highest_filled_level": "In with 4 O has 20% (and gains 0.63 e), In with 4 O has 14% (and gains 0.44 e)", "closest_of_those_metals": "In–In at 2.91 Å, against 3.67 in the perfect film"}, "from_the_chosen_site_Å": 1.9, "film's_change": {"furthest_move": "O by 2.25 Å", "move_over_0.5_Å": "3 O", "bonds_broken": "4 In–O", "bonds_made": "2 In–O"}, "atoms_within_3.5_Å_xyz": "H 0.00 0.00 0.00; O -0.74 0.16 -0.60; O 1.81 -0.15 0.73; Si 1.93 -1.34 -0.37; O 1.55 -0.72 -1.80; In -2.54 0.31 0.58; O 0.94 -2.60 -0.12; In -1.32 -1.41 -2.12; Zn 2.48 1.58 -0.03; In 0.72 1.12 -2.79; O -2.14 -2.32 -0.47; O 1.54 2.54 -1.46; O -1.95 -0.25 2.68", "H's_wavenumbers_cm⁻¹": [3614, 993, 638], "trapped_electrons'_Kohn–Sham_level_eV": {"r²SCAN": -0.68, "HSE06": -1.28, "DD-PBE0": -2.18, "HISS": -1.83, "HSE06, relaxed": -1.41}, "formation_energy_eV": {"r²SCAN": 0.55, "HSE06": 0.33, "DD-PBE0": -0.08, "HISS": 0.12, "HSE06, relaxed": 0.29}, "of_which_the_images'_correction_in_r²SCAN_eV": 0.08, "to_add_for_a_free_energy_eV": {"for its H, against 0.05 bar of H₂": {"100 °C": 0.44}}, "relaxed_at_+1,_in_r²SCAN_at_the_lower_cutoff": {"over_the_form_given_at_+1_eV": 0.61, "film's_furthest_atom_from_its_first_place_Å": 2.07}}], "level_(+1/−1)_from_the_conduction_edge_eV": {"r²SCAN": 0.31, "HSE06": 0.1, "DD-PBE0": -0.34, "HISS": -0.4, "HSE06, relaxed": 0.04}, "that_level_with_each_form_at_−1_eV": {"searched as H⁻ on metal": {"r²SCAN": 0.31, "HSE06": 0.1, "DD-PBE0": -0.34, "HISS": -0.4, "HSE06, relaxed": 0.04}, "searched as a hydroxyl beside two trapped electrons": {"r²SCAN": 0.45, "HSE06": 0.24, "DD-PBE0": -0.17, "HISS": -0.04, "HSE06, relaxed": 0.2}}, "that_level_with_the_lower_forms_one_hop_away_eV": {"r²SCAN": 0.37, "HSE06": 0.17, "DD-PBE0": -0.28, "HISS": -0.33, "HSE06, relaxed": 0.09}, "stable_charge_at_the_conduction_edge,_before_any_hop": {"r²SCAN": "+1", "HSE06": "+1", "DD-PBE0": "−1", "HISS": "−1", "HSE06, relaxed": "+1"}, "those_methods_agree_on_it": false, "notes": ["In the first form at −1, the film doesn't go back once the defect is undone, but in r²SCAN stays 0.13 eV over where it began.", "In the second form at −1, the film doesn't go back once the defect is undone, but in r²SCAN stays 1.59 eV over where it began."], "note_on_the_runs": "A run of rough relaxations has up to four, with the time of all and the steps of the longest.", "run_times": ["rough r²SCAN relaxations of a search, in our DFT code, 59 runs (145 to 146 atoms): 57 to 2,186 s each on 4 vCPUs (AMD EPYC, Intel Xeon).", "relaxations with a learned potential, and not DFT, 2 runs (146 atoms): 9 to 11 s each on one shared H100.", "r²SCAN relaxation and single point, in our DFT code, 7 runs (145 to 146 atoms): 137 to 390 s each on 8 vCPUs (AMD EPYC, Intel Xeon).", "single points in HSE06, DD-PBE0, HISS, with the search for lower states, in our DFT code, 3 runs (145 to 146 atoms): 38 to 46 s each on one H100.", "HSE06 relaxation and single point, in our DFT code, 3 runs (145 to 146 atoms): 20 to 31 s each on one H100.", "r²SCAN force constants by finite differences, in our DFT code, 3 runs (146 atoms): 215 to 364 s each on 8 vCPUs (AMD EPYC, Intel Xeon).", "single points in HSE06, DD-PBE0, HISS, with the search for lower states, in our DFT code (146 atoms): 661 s on 16 vCPUs (Intel Xeon).", "the molecule H₂ in each method, in our DFT code (2 atoms): 59 s on one H200.", "HSE06 relaxation and single point, in our DFT code (146 atoms): 362 s on 16 vCPUs (AMD EPYC).", "single points in r²SCAN, HSE06, DD-PBE0, HISS, with the search for lower states, in our DFT code (145 atoms): 94 s on one H100.", "single points in HSE06, with the search for lower states, in our DFT code (145 atoms): 30 s on one H100."]}